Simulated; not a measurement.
{"molecule": "YCp2", "what": "The cross section and rate for the ionisation of bis(cyclopentadienyl)yttrium by electrons, with its polarisability, in the gas", "formula": "C10H10Y", "ligands": {"Cp": "cyclopentadienyl"}, "about": "Each species is calculated as one molecule in vacuum, in its lowest form found. Molecules are chosen to fill series, and some have never been made.", "series": ["The ions of MCp2, in the gas", "The ions of YX2, in the gas", "The ions of YCpₙ, in the gas"], "method": {"structure": "The lowest form found of the neutral, a doublet, from starts that the learned potential OrbMol-v2 proposed. It was relaxed in ωB97X-D3(BJ), in PySCF.", "cross_section": "The binary-encounter-Bethe (BEB) model of Kim and Rudd (Phys. Rev. A 50, 3954), a formula with no fitted constant, on the binding and kinetic energies of Hartree–Fock orbitals from PySCF 2.15.1. Those are in def2-TZVP. The level with the largest share (88%) of the orbital that ωB97X-D3(BJ)'s ion lacks is moved to ωB97M-V's vertical ionisation energy, as is any that lies above that, and the others keep Hartree–Fock's energies, which are often too deep. The rates depend strongly on those levels, so they're rougher than the peak. It's the total over all the ions that a collision gives, but leaves out excitation followed by autoionisation. Orbitals of like energies are listed together. Atoms beyond Ne have that basis uncontracted, and SBKJC core potentials, after Huo and Kim (Chem. Phys. Lett. 319, 576). Ionisation from those cores is left out.", "on_G₀W₀'s_levels": "The same sum, on ωB97X-D3(BJ)'s orbitals in that basis, with their binding energies from PySCF's G₀W₀ (density-fitted, by analytic continuation), and with no level moved. Each estimates a band of the photoelectron spectrum, without spin–orbit coupling, though beyond about 20 eV a real band often breaks up into satellites. Levels that DFT puts deeper than 40 eV only keep DFT's energies, and are marked so. A level's make-up is Löwdin's, in the free atoms' orbitals. Each spin has levels of its own, which only roughly stand for the ion's multiplets.", "dipole_and_polarisability": "ωB97M-V without its VV10 term, in PySCF, with all electrons in x2c-TZVPPall and diffuse functions. The polarisability is the electronic part alone, from the dipole in small static fields."}, "checks_against_measurements": ["On 1 measured peak cross section of a transition metal's compound, BEB on Hartree–Fock's levels is off by 0.30 Å² (2.0%), but that is too few to judge. BEB on G₀W₀'s levels is off by 9.7%.", "The rates, and the cross sections away from the peak, aren't checked.", "On 23 measured first photoelectron bands of transition metals' compounds (mostly closed shells), G₀W₀ is off by a mean of 0.25 eV (2.6%) and at most 0.7 eV, which passes the limit of 5% that was set beforehand. Their deeper levels aren't checked.", "On 16 measured polarisabilities (of hydrides, halides, three metallocenes and OsO4), ωB97M-V is off by a mean of 0.31 Å³ (3.6%), which passes the limit of 6% that was set beforehand, as do its trends. It had no case like this one, so this counts as unchecked."], "vertical_ionisation_energy_eV": {"ωB97M-V": 4.69, "PBE0-D3(BJ)": 4.74, "r²SCAN-D4": 4.79, "B2GP-PLYP-D3(BJ)": 4.72}, "Hartree–Fock_orbitals_[binding_eV,kinetic_eV,electrons]": [[4.8, 11.0, 1, "moved to the ionisation energy"], [8.9, 28.7, 4], [9.3, 28.1, 4], [14.0, 27.2, 2], [14.5, 36.6, 8], [14.9, 25.5, 2], [15.2, 33.9, 8], [19.4, 25.9, 4], [20.3, 35.5, 8], [26.3, 41.3, 8], [31.7, 39.7, 4], [35.4, 35.5, 5], [36.0, 33.9, 1], [60.5, 24.3, 2], [305.8, 435.9, 20]], "BEB_cross_section_Å²": {"8 eV": 2.3, "10 eV": 3.79, "12 eV": 5.81, "15 eV": 8.32, "20 eV": 13.3, "30 eV": 20.4, "50 eV": 25.9, "70 eV": 26.7, "100 eV": 25.6, "200 eV": 19.9, "500 eV": 11.5, "1000 eV": 6.96}, "its_peak": {"eV": 68, "Å²": 26.7}, "BEB_rate_coefficient_for_Maxwellian_electrons_m³_per_s": {"kT = 2 eV": {"value": 5.9e-15, "with_the_methods'_highest_and_lowest_ionisation_energies": [5.5e-15, 5.9e-15]}, "kT = 3 eV": {"value": 2e-14, "with_the_methods'_highest_and_lowest_ionisation_energies": [1.9e-14, 2e-14]}, "kT = 5 eV": {"value": 6.9e-14, "with_the_methods'_highest_and_lowest_ionisation_energies": [6.7e-14, 6.9e-14]}, "kT = 10 eV": {"value": 2.4e-13, "with_the_methods'_highest_and_lowest_ionisation_energies": [2.4e-13, 2.4e-13]}}, "on_G₀W₀'s_levels": {"G₀W₀_levels_[binding_eV,kinetic_eV,electrons,make-up]": [[4.9, 14.8, 1, "49% Y 5s, 38% Y 4d"], [8.6, 30.5, 4, "92% C 2p"], [9.0, 29.9, 4, "86% C 2p"], [12.6, 29.3, 2, "90% C 2p"], [13.0, 37.0, 8, "78% C 2p"], [13.4, 25.3, 2, "88% C 2p"], [13.6, 35.0, 8, "70% C 2p, 26% H 1s"], [17.4, 26.2, 4, "57% C 2p, 30% H 1s"], [17.9, 36.3, 8, "49% C 2p, 25% C 2s"], [22.3, 42.0, 8, "55% C 2s, 29% C 2p"], [26.5, 40.0, 4, "60% C 2s, 21% C 2p"], [31.5, 35.3, 6, "94% Y 4p"], [53.4, 24.5, 2, "96% Y 4s", "DFT's"], [279.7, 435.4, 20, "99% C 1s", "DFT's"]], "BEB_cross_section_Å²": {"8 eV": 1.75, "10 eV": 3.4, "12 eV": 5.41, "15 eV": 8.93, "20 eV": 15.0, "30 eV": 23.2, "50 eV": 29.4, "70 eV": 30.3, "100 eV": 28.8, "200 eV": 22.3, "500 eV": 12.9, "1000 eV": 7.74}, "its_peak": {"eV": 66, "Å²": 30.3}, "BEB_rate_coefficient_for_Maxwellian_electrons_m³_per_s": {"kT = 2 eV": 4.9e-15, "kT = 3 eV": 1.9e-14, "kT = 5 eV": 7.1e-14, "kT = 10 eV": 2.6e-13}, "agreement": "Its first level, at 4.87 eV, is 4% above ωB97M-V's vertical ionisation energy. Its peak is 13% above that on Hartree–Fock's levels, and its rate at kT = 3 eV is 7% below theirs."}, "in_ωB97M-V": {"dipole_moment_D": 0.13, "mean_polarisability_Å³": 31.8}, "atoms_in_ωB97X-D3(BJ)_Å": "Y 0.000 0.000 0.000; C 0.306 0.265 -2.575; C 0.635 -1.083 -2.289; C 1.831 -1.088 -1.524; C 2.237 0.256 -1.336; C 1.291 1.094 -1.981; H -0.552 0.606 -3.156; H 0.081 -1.962 -2.621; H 2.354 -1.973 -1.158; H 3.129 0.589 -0.803; H 1.328 2.183 -2.033; C -2.520 0.557 -0.358; C -2.457 -0.104 0.895; C -1.757 0.735 1.798; C -1.389 1.917 1.104; C -1.863 1.807 -0.227; H -3.005 0.180 -1.260; H -2.889 -1.078 1.127; H -1.550 0.517 2.846; H -0.858 2.771 1.526; H -1.751 2.557 -1.012", "run_times": ["ωB97X-D3(BJ) relaxations of a neutral species, with its vibrations, and its single points in four functionals and with spin–orbit coupling, and its ions at that structure, its Hartree–Fock orbitals and its dipole in small fields, in PySCF (21 atoms): 1,751 s on 16 vCPUs (AMD EPYC).", "ωB97X-D3(BJ) single points of a neutral and its cation, with the neutral's Hartree–Fock orbitals and G0W0 levels, in PySCF (21 atoms): 640 s on 16 vCPUs (AMD EPYC)."]}